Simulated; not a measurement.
{"formula": "Rb2LiYCl6", "space_group": "P2_1/c", "property": "Bader charges", "method": {"name": "r²SCAN+rVV10, with Bader's analysis of the density", "program": "our DFT code", "known_error": "In our tests on over 100 crystals, our DFT code's and VASP's mean charges of an element differed by 0.01 e in the median, and by about 0.3 e at most, in perchlorates, where our DFT code's match a calculation with all the electrons."}, "notes": ["A Bader charge is not an oxidation state: in a salt it's usually smaller, and in an alloy it also counts how the atoms share the space.", "Our own script averages the atoms' charges, and gives any maximum of the density on a bond between two like atoms of a non-metal or metalloid to those atoms.", "The remaining notes are on the crystal's structure and ground state.", "The gap of a halide in r²SCAN+rVV10 is typically 25 to 35% too narrow, by our tests."], "structure": {"cell": {"a": 7.227, "b": 7.223, "c": 12.563, "beta": 125.01}, "sites": [["Rb", "4e", 0.2454, 0.0212, 0.7494], ["Li", "2a", 0, 0, 0], ["Y", "2d", 0.5, 0, 0.5], ["Cl", "4e", 0.1976, 0.2247, 0.4803], ["Cl", "4e", 0.257, 0.7168, 0.4814], ["Cl", "4e", 0.2845, 0.0013, 0.2469]], "relaxed_in": "r²SCAN+rVV10", "starting_structure": "a calculated one from the Alexandria database"}, "values": {"mean_charges_e": {"Rb": 0.88, "Li": 0.92, "Y": 2.17, "Cl": -0.81}, "mean_basin_volumes_Å3": {"Rb": 28.1, "Li": 3.6, "Y": 13.6, "Cl": 32.5}}, "ground_state": {"method": "r²SCAN+rVV10", "program": "our DFT code", "energy_above_hull_meV_per_atom": 0, "magnetic_order": "none"}, "run_times": {"this_property": ["Our DFT code, r²SCAN+rVV10 single point with Bader charges (20 atoms, 72 k-points): 19 s on 16 vCPUs (Intel Xeon)."]}}